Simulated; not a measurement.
{"formula": "CaMg2", "space_group": "P6_3/mmc", "property": "relaxed structure and ground state", "method": {"name": "revPBE", "program": "dft", "in_general": "The crystal is relaxed with density functional theory in a plane-wave PAW code, using revPBE, a GGA functional, with spin. DFT starts from a learned potential's guess (PET-MAD or PET-OMat) where that lies near the starting structure, and from the starting structure too where the guess goes far. A few collinear magnetic orders are tried wherever a moment survives, and the relaxation keeps the starting symmetry unless such an order lowers it. All this is at 0 K, for perfectly ordered crystals, without zero-point energy, spin–orbit coupling, a Hubbard U or long-range dispersion forces."}, "values": {"volume_Å3_per_atom": 29.2, "density_g_per_cm3": 1.68, "formation_energy_eV_per_atom": -0.12, "band_gap_eV": 0.0, "magnetic_order": "none"}, "structure": {"cell": {"a": 6.301, "c": 10.19}, "sites": [["Ca", "4f", "1/3", "2/3", 0.0618], ["Mg", "2a", 0, 0, 0], ["Mg", "6h", 0.8312, 0.6624, 0.25]], "relaxed_in": "revPBE", "starting_structure": "a measured one from the Crystallography Open Database", "before_relaxation": {"space_group": "P6_3/mmc", "cell": {"a": 6.261, "c": 10.157}, "sites": [["Ca", "4f", "1/3", "2/3", 0.0619], ["Mg", "2a", 0, 0, 0], ["Mg", "6h", 0.8313, 0.6626, 0.25]]}}, "measured": ["Measured at an unlisted temperature: a = 6.261 Å and c = 10.157 Å (Amerioun et al., Inorganic Chemistry, 2003; COD 4313238). The relaxed volume is 1.6% larger. In the measured cell, the relaxed fractional coordinates put every atom within 0.01 Å of its measured place."], "notes_on_the_results": {"notes": ["Relaxed CaMg₂: space group P6_3/mmc, 12 atoms in the primitive cell, 29.20 Å³ per atom, 1.68 g/cm³", "Neighbours: Ca has 12 Mg (3 at 3.65 and 9 at 3.69 Å) and 4 Ca (1 at 3.83 and 3 at 3.85 Å). Mg1 has 6 Mg at 3.14 Å and 6 Ca at 3.69 Å [icosahedron]. Mg2 has 6 Mg (2 at 3.11, 2 at 3.14 and 2 at 3.19 Å) and 6 Ca (2 at 3.65 and 4 at 3.69 Å) [icosahedron].", "Formation energy: −0.120 eV per atom, from fcc Ca (space group Fm-3m) and hcp Mg (space group P6_3/mmc).", "Magnetism: no moments. No lower state came from starting with parallel or opposed spins.", "Band gap (revPBE): none, so it is a metal. The density of states at the Fermi level, averaged over about 0.1 eV, is 0.63 per eV per atom."]}, "run_times": {"this_calculation": ["revPBE single point, 8 runs (12 atoms): from 8 s to 13 s (both of those: 144 k-points, spin-polarised, light settings) on 4 vCPUs (AMD EPYC), summing to 83 s.", "revPBE single point, 2 runs (24 atoms, 72 k-points, spin-polarised, light settings): 10 to 11 s each on 16 vCPUs (AMD EPYC).", "revPBE relaxation (12 atoms, 144 k-points, 5 steps): 14 s on 4 vCPUs (AMD EPYC).", "revPBE relaxation (12 atoms, 320 k-points, 4 steps): 5 s on 16 vCPUs (AMD EPYC).", "revPBE single point with band energies (12 atoms, 196 k-points, bands at 88 k-points): 7 s on 16 vCPUs (AMD EPYC).", "Together these used 15 vCPU-minutes."]}}